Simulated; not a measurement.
{"formula": "Ba2Bi2O5", "space_group": "P2_1/c", "property": "core-level shift in X-ray photoemission", "of": {"line": "O 1s", "reference": "IrO₂, in space group 136"}, "method": {"name": "r²SCAN without spin–orbit coupling, with a core electron taken out of one atom in a supercell of 36 atoms, and the valence electrons relaxed (ΔSCF). Our own script subtracts the reference crystal's result", "program": "VASP 6.6.1, with our DFT code and pydefect 0.10.1 for a charged supercell's images", "known_error": "In our tests on 16 lines of oxides with a gap, 11 shifts were 0.4 to 1.5 eV above the measured ones, by 1.1 on average, and the others, which were Ti's and those of the narrow-gap Bi₂O₂Se, were up to 0.8 below them."}, "notes": ["The hole leaves the supercell charged. The screening part includes a correction of +0.50 eV for its periodic images, with the electrons' permittivity of 4.4 to 5.2 that our DFT code gives in r²SCAN.", "Counted from the valence band's top, as the known error's measurements of such crystals are too, a shift tells as much of that top as of the atom's charge. Counted from the Fermi level, as most spectra are, the line would lie higher by up to that top's real distance from the conduction band. The top is r²SCAN's, whose error differs between kinds of state, so a small shift between two crystals with unlike tops may be the functional's.", "The sites of O are numbered as the structure lists them, and a value without a site is the mean over its atoms.", "A positive shift is a higher binding energy than the reference's. The initial-state part is from the level's depth in the ground state, and the screening part is positive where the hole is screened less well than in the reference. Satellites, vibrations and surfaces are left out.", "The level's depth is from the crystal's own cell, and the screening part from two runs of the supercell with the same settings, with the hole and without. There the hole's atom is a species of its own, and the others may have softer PAW files.", "The reference was calculated at its measured structure.", "The remaining notes are on the crystal's structure and ground state.", "With spin–orbit coupling a gap in r²SCAN is usually too narrow, so it needn't be nearer the real one than the gap without."], "caution": "The crystal's structure or ground state is in some doubt; see the notes after the results.", "values": {"binding_energy_from_the_valence_band_top_eV": 528.0, "binding_energy_shift_eV": -2.0, "initial_state_part_eV": -2.96, "screening_part_eV": 0.96, "binding_energy_from_the_valence_band_top_by_site_eV": {"O1": 527.63, "O2": 528.15, "O3": 528.03}, "binding_energy_shift_by_site_eV": {"O1": -2.37, "O2": -1.85, "O3": -1.97}, "initial_state_part_by_site_eV": {"O1": -3.18, "O2": -2.75, "O3": -3.08}, "screening_part_by_site_eV": {"O1": 0.81, "O2": 0.9, "O3": 1.1}, "counted_from": "the valence band's top", "reference_counted_from": "the Fermi level"}, "structure": {"cell": {"a": 7.415, "b": 7.543, "c": 6.167, "beta": 100.4}, "sites": [["Ba", "4e", 0.3664, 0.0759, 0.2243], ["Bi", "4e", 0.1293, 0.6199, 0.2298], ["O", "2a", 0, 0, 0], ["O", "4e", 0.3089, 0.7313, 0.961], ["O", "4e", 0.3138, 0.0874, 0.7567]], "relaxed_in": "r²SCAN", "starting_structure": "a calculated one from the Materials Project"}, "ground_state": {"method": "r²SCAN", "program": "our DFT code", "energy_above_hull_meV_per_atom": 0, "magnetic_order": "none"}, "notes_on_the_results": {"notes": ["The remaining notes are on the crystal's structure and ground state.", "Learned potentials relaxed some other structures of this formula and put them higher, and DFT didn't calculate them, so one may still be lower.", "Without spin–orbit coupling, a wide gap in r²SCAN of an oxide of Bi is typically within about 10% of the measured edge of absorption."]}, "run_times": {"this_property": ["Our DFT code, r²SCAN DFPT permittivity and Born charges with their ground state (18 atoms, 60 k-points, 60-point k-mesh for the density and further k-points of its own for the field's response): 25 s on 16 vCPUs (AMD EPYC).", "pydefect, image-charge correction: 2 s on 4 vCPUs (AMD EPYC).", "Its runs, timed or not, include those on its reference."]}}